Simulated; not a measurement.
{"formula": "Hg3Se2F2", "space_group": "I2_13", "property": "spin–orbit splittings at the band edges", "method": {"name": "r²SCAN with spin–orbit coupling", "program": "dft", "known_error": "In our tests on 11 semiconductors with no atom heavier than tellurium, r²SCAN's split-off energies were typically 5% under the measured ones (in Carrier and Wei, arXiv:cond-mat/0403409), while its gaps are usually too narrow, and its spin splittings have had only one test against measurement (Sakano et al., arXiv:1205.3005)."}, "notes": ["The bands, and so the gap, were made self-consistent with spin–orbit coupling, with no atom moved.", "Coordinates of k are in the reciprocal axes of the conventional cell.", "The remaining notes are on the crystal's structure and ground state.", "The gap in r²SCAN is typically 20 to 30% too narrow, by our tests."], "structure": {"cell": {"a": 8.449}, "sites": [["Hg", "12b", 0.3348, 0, 0.25], ["Se", "8a", 0.2911, 0.2911, 0.2911], ["F", "8a", 0.015, 0.015, 0.015]], "relaxed_in": "r²SCAN", "starting_structure": "a calculated one from the Materials Project"}, "values": {"r²SCAN_gap_without_the_coupling_eV": 2.09, "r²SCAN_gap_with_the_coupling_eV": 2.09, "valence_top_at": "near k = (0.46, 0.38, 0)", "conduction_bottom_at": "Γ", "valence_spin_splitting_meV": 21, "valence_spin_splitting_coefficient_α_eV_Å": 0.15, "conduction_spin_splitting_meV": 0, "conduction_spin_splitting_coefficient_α_eV_Å": "under 0.05"}, "ground_state": {"method": "r²SCAN", "program": "dft", "energy_above_hull_meV_per_atom": 0, "magnetic_order": "none"}, "notes_on_the_results": {"notes": ["Without the coupling, neither edge is a threefold level that lies clear of the other bands, so no split-off energy is given.", "Spins at the valence edge: the band's two branches lie 21 meV apart. The edge lies 0.098 Å⁻¹ from N, where time reversal makes them meet, and 5.1 meV higher than the band there. Near N they part by 2αk, with a linear coefficient α of 0.15 eV Å along [2 −3 0] and 0.07 across it. The spins point towards the point or away from it, in a radial pattern, one way where k lies roughly along [2 −3 0] and the other way where it lies across that. Their component along any one axis makes up at most 70% of their squared length, with each direction of k weighted by its splitting squared. The points that are equivalent to it, or nearly, have other axes, and over them all the share is 33%. Rashba's pattern makes up 0% of the spins' squared length, with the same weights.", "Spins at the conduction edge: the band's two branches lie within 1 meV of each other. Near Γ they have no splitting that is linear in k, or one with a coefficient under 0.05 eV Å. The fit gives about 0.030, which is too small to be resolved here."]}, "run_times": {"this_property": ["r²SCAN+SOC single point with band energies (14 atoms, 32 k-points, with a search for the band edges over many further k-points): 67 s on 16 vCPUs (Intel Xeon)."]}}